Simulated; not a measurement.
{"formula": "AcI2Br", "space_group": "Cmcm", "property": "one free layer's structure and bands, and the energy to peel it off the crystal", "method": {"name": "r²SCAN+rVV10, with HSE06 for the gap that is marked so", "program": "dft", "known_error": "In our tests its exfoliation energies lay within the wide scatter of measurements for three crystals and 35% under the one measurement for a fourth, the gaps of 11 monolayers were on average a fifth narrower than tunnelling spectra give on a substrate (which itself narrows them), and the ionisation energies of three dichalcogenides were within 0.15 eV of the usual values on a substrate, so that with the narrow gaps their affinities came out 0.4 to 0.6 eV too large, while wide-gap BN's ionisation energy was 1.5 eV too small. Those tests were all without HSE06."}, "notes": ["The layer's other figures leave out spin–orbit coupling.", "The shortest contact between the crystal's layers is I–I.", "The layer was relaxed with about 14 Å of vacuum between its images, keeping its symmetry, and wasn't tested for distortions or unstable vibrations. Its cell is converged to about 0.3% by its stress, with any steps made between relaxations in fixed cells.", "The space group and the ground state are the bulk crystal's, as are the sizes of the errors in the later notes, though their warnings about the method hold for the layer too.", "The remaining notes are on the crystal's structure and ground state.", "The gap of a halide in r²SCAN+rVV10 is typically 25 to 35% too narrow, by our tests.", "With spin–orbit coupling a gap in r²SCAN+rVV10 is usually too narrow, so it needn't be nearer the real one than the gap without."], "caution": "Some of these results are doubtful; see the notes after them.", "structure": {"free_layer": {"layer_group_in_its_standard_setting": "pmmn", "cell": {"a": 4.52, "b": 10.143, "gamma": 90.0}, "columns": ["element", "x", "y", "height_Å"], "atoms": [["Ac", 0.75, 0.25, -0.107], ["Ac", 0.25, 0.75, 0.107], ["I", 0.75, 0.5609, -1.595], ["I", 0.75, 0.9391, -1.595], ["I", 0.25, 0.0609, 1.595], ["I", 0.25, 0.4391, 1.595], ["Br", 0.25, 0.25, -2.136], ["Br", 0.75, 0.75, 2.136]], "relaxed_in": "r²SCAN+rVV10"}, "bulk_crystal": {"cell": {"a": 4.514, "b": 13.754, "c": 10.162}, "sites": [["Ac", "4c", 0, 0.2393, 0.25], ["I", "8f", 0, 0.1373, 0.5629], ["Br", "4c", 0, 0.5892, 0.25]], "relaxed_in": "r²SCAN+rVV10", "starting_structure": "a calculated one from the Alexandria database"}}, "values": {"exfoliation_energy_meV_per_Å2": 12.4, "exfoliation_energy_meV_per_atom": 71, "layer_band_gap_eV": 3.57, "layer_gap_is_direct": true, "layer_valence_top_at": "Γ", "layer_conduction_bottom_at": "Γ", "layer_band_gap_hse06_eV": 4.07, "layer_band_gap_with_spin_orbit_eV": 3.39, "layer_ionisation_energy_eV": 6.69, "layer_electron_affinity_eV": 3.12, "layer_magnetic_order": "none", "layer_thickness_between_outermost_nuclei_Å": 4.27, "layer_strain_when_freed_percent": {"least": -0.2, "greatest": 0.1}, "layer_spacing_in_the_crystal_Å": 6.88, "shortest_contact_between_layers_Å": 3.99}, "ground_state": {"method": "r²SCAN+rVV10", "program": "dft", "energy_above_hull_meV_per_atom": 24, "magnetic_order": "none"}, "notes_on_the_results": {"notes": ["Where the edges lie is less sure than the gap, since other valleys may come close.", "In HSE06, by the DFT code, at the same positions and without spin–orbit coupling, the layer's gap is 4.07 eV, direct or nearly so. The crystal's gap in HSE06 is 3.67 eV.", "In the DFT code's r²SCAN+rVV10, the layer's gap is 3.39 eV with spin–orbit coupling and 3.57 eV without."]}, "run_times": {"this_property": ["r²SCAN+rVV10 single point, 13 runs (8 atoms): from 35 s to 2.0 min (both of those: 60 k-points) on 4 vCPUs, summing to 15 min.", "r²SCAN+rVV10 relaxation in a fixed cell, 4 runs (8 atoms, 15 k-points, cell with vacuum): from 2.3 min (3 steps) to 6.8 min (6 steps) on 4 vCPUs (Intel Xeon), summing to 15 min.", "r²SCAN+rVV10 single point with band energies, 2 runs (8 atoms, bands at 36 k-points, cell with vacuum): 22 s (12 k-points) and 58 s (15 k-points) on 16 vCPUs.", "r²SCAN+rVV10 single point with band energies, 2 runs (8 atoms, bands at 10 k-points, cell with vacuum): 60 s (12 k-points) and 64 s (15 k-points) on 4 vCPUs (Intel Xeon).", "HSE06 single point with band energies (8 atoms, 8 k-points, bands at 1 k-point, cell with vacuum): 21 s on 32 vCPUs (Intel Xeon).", "HSE06 single point (8 atoms, 24 k-points): 9 s on 16 vCPUs (AMD EPYC).", "r²SCAN+rVV10+SOC single point with band energies, 2 runs (8 atoms, 8 k-points, cell with vacuum): 81 s (bands at 13 k-points) and 2.2 min (with a search for the band edges over many further k-points) on 16 vCPUs (AMD EPYC).", "Together these used 3.6 vCPU-hours."]}}